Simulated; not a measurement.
{"formula": "La5GeSe4", "space_group": "I4/m", "property": "relaxed structure and formation energy", "method": {"name": "r²SCAN+rVV10", "program": "dft", "known_error": "On compounds with a large volume per atom in our tests, it missed measured formation enthalpies by 0.06 eV per atom and volumes by 1.7% on average. Its competing phases and elements may have used any of our builds. Put on one zero, their energies agreed within 0.13 meV per atom in nine of ten, but about one magnetic run in fifty ended in another state."}, "notes": ["A learned potential took the relaxation's first steps, and DFT finished it. No distortion of lower symmetry was looked for, except any that an order of spins or orbitals brings, so the crystal may be unstable against one.", "The hull is built from a list of measured and predicted phases of these elements, in the same method. Most of those were relaxed by a learned potential and then loosely by DFT, which in a few left the potential's cell as it was.", "The states at the Fermi level are averaged over about 0.1 eV.", "A label such as La1 counts that element's sites, in the structure's order.", "The formation energy is relative to double hcp La, diamond Ge and trigonal Se.", "Our list of phases has no other structure of this formula, so none was compared."], "values": {"formation_energy_eV_per_atom": -2.077, "energy_above_hull_meV_per_atom": 1, "cohesive_energy_eV_per_atom": 5.68, "band_gap_eV": 0.0, "states_at_fermi_level_per_eV_per_atom": 0.46, "unenhanced_sommerfeld_coefficient_mJ_per_K2_per_mol_of_atoms": 1.08, "density_g_per_cm3": 6.27, "volume_Å3_per_atom": 28.69, "magnetic_order": "none", "dimensions_of_bonding": 3, "is_polar": false, "nearest_neighbours_Å": {"La–Ge": 3.01, "La–Se": 3.06}, "neighbours": {"La1": "2 Ge at 3.06 Å and 4 Se at 3.07 Å", "La2": "1 Ge at 3.01 Å and 5 Se (3 at 3.06, 1 at 3.07 and 1 at 3.10 Å)", "Ge": "6 La (4 at 3.01 and 2 at 3.06 Å) [octahedron]", "Se": "6 La (3 at 3.06, 2 at 3.07 and 1 at 3.10 Å)"}, "lowest_mixture_of_other_formulas": [{"formula": "La6GeSe5", "space_group": "C2/m", "share_of_atoms": 0.6, "formation_energy_eV_per_atom": -2.113, "structure_is_from": "Alexandria"}, {"formula": "La4GeSe3", "space_group": "I4/mmm", "share_of_atoms": 0.4, "formation_energy_eV_per_atom": -2.027, "structure_is_from": "Alexandria"}], "energy_above_that_mixture_meV_per_atom": 1}, "structure": {"cell": {"a": 9.687, "c": 6.114}, "sites": [["La", "2a", 0, 0, 0], ["La", "8h", 0.2052, 0.4013, 0], ["Ge", "2b", 0, 0, 0.5], ["Se", "8h", 0.0994, 0.6987, 0]], "relaxed_in": "r²SCAN+rVV10", "before_relaxation": {"source": "a calculated one from the Alexandria database", "space_group": "I4/m", "cell": {"a": 9.725, "c": 6.134}, "sites": [["La", "2a", 0, 0, 0], ["La", "8h", 0.2045, 0.4012, 0], ["Ge", "2b", 0, 0, 0.5], ["Se", "8h", 0.0996, 0.6989, 0]]}}, "notes_on_the_results": {"notes": ["Through its 4 Se, La1 shares edges with 4 La, and corners with 12 La (La–Se–La 89 to 179°). Through its 5 Se, La2 shares edges with 8 La, and corners with 9 La (La–Se–La 88 to 179°). That count leaves out Ge.", "The relaxed crystal is itself among the listed phases, one from Alexandria.", "No lower state came from starting with parallel spins."]}, "run_times": {"relaxation_and_ground_state": ["The learned potential PET-MAD, first guess at the structure, which DFT may not use (10 atoms): 11 s on 4 vCPUs (AMD EPYC).", "r²SCAN+rVV10 single point, 4 runs (10 atoms): from 12 s (108 k-points, light settings) to 21 s (108 k-points, spin-polarised, light settings) on 4 vCPUs (AMD EPYC), summing to 71 s.", "r²SCAN+rVV10 single point (10 atoms, 320 k-points): 11 s on 16 vCPUs (AMD EPYC).", "r²SCAN+rVV10 relaxation (10 atoms, 160 k-points, 4 steps): 12 s on 16 vCPUs (AMD EPYC).", "r²SCAN+rVV10 single point with band energies (10 atoms, 160 k-points, bands at 112 k-points): 20 s on 16 vCPUs (AMD EPYC).", "Together these used 17 vCPU-minutes."]}}